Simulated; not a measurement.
{"formula": "SnNb(PO4)2", "space_group": "C2/m", "property": "altermagnetism and spin splitting", "method": {"name": "r²SCAN", "program": "dft", "known_error": "Its classing of a given order agreed with a second analysis for all 137 antiferromagnets in our tests, so it is as sure as the calculated order and structure."}, "notes": ["In the calculated order, spins are opposed in half of the Nb–Nb pairs at 4.90 Å and in all at 5.32 Å. The real crystal's pattern can be another.", "The values leave out spin–orbit coupling.", "The remaining notes are on the crystal's structure and ground state.", "r²SCAN can choose the wrong magnetic order, or give one to a crystal that really has none."], "caution": "The crystal's structure or ground state is in some doubt; see the notes after the results.", "values": {"is_altermagnet": false, "largest_spin_moment_within_a_sphere_μB": 0.45}, "structure": {"cell": {"a": 8.227, "b": 5.318, "c": 7.511, "beta": 92.32}, "sites": [["Sn", "2a", 0, 0, 0], ["Nb", "2c", 0, 0, 0.5], ["P", "4i", 0.3596, 0, 0.7271], ["O", "4i", 0.2317, 0, 0.5692], ["O", "4i", 0.2869, 0, 0.9075], ["O", "8j", 0.0358, 0.2601, 0.2956]], "relaxed_in": "r²SCAN", "starting_structure": "a calculated one from the Alexandria database"}, "ground_state": {"method": "r²SCAN", "program": "dft", "energy_above_hull_meV_per_atom": 83, "magnetic_order": "antiferromagnetic"}, "notes_on_the_results": {"notes": ["It isn't an altermagnet, since a translation takes one spin's atoms to the other's, which makes the two spins' bands the same at every k-point. None of the orders that were searched is one.", "The remaining notes are on the crystal's structure and ground state.", "Without a U, the gap in r²SCAN of a compound with moments on an open d shell can be several times too narrow."]}}